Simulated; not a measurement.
{"formula": "Sc4CoNi2Pt", "space_group": "R-3m", "property": "plasma frequency and Fermi velocity", "method": {"name": "r²SCAN", "program": "The DFT code and BoltzTraP2 26.3.1", "known_error": "In our tests on 28 metals, its plasma frequencies missed the measured ones by 13% in the median and were mostly too high, most of all in the magnets Fe and FeSn, at 1.7 and 2.6 times the measured."}, "notes": ["BoltzTraP2 interpolated the bands from 198 irreducible k-points. The sums over the Fermi surface are at 300 K, without spin–orbit coupling. The plasma frequency is Drude's, unscreened. All electrons are taken to have one mean free path λ, which isn't calculated. Correlations that make electrons heavier are left out.", "These are the figures of the magnetic order that is given, and can change much with that order.", "The remaining notes are on the crystal's structure and ground state.", "r²SCAN puts the magnetic metals Cr, Fe and Co too low in energy beside many of their compounds, so one that has been made can seem unstable, most of all where that element is among its competing phases.", "r²SCAN can give a metal moments that are too large, or that the real one lacks, and can choose the wrong order."], "structure": {"cell": {"a": 4.509, "c": 22.136}, "sites": [["Sc", "6c", 0, 0, 0.1225], ["Sc", "6c", 0, 0, 0.3727], ["Co", "3a", 0, 0, 0], ["Ni", "6c", 0, 0, 0.2508], ["Pt", "3b", 0, 0, 0.5]], "relaxed_in": "r²SCAN", "starting_structure": "a calculated one from the Alexandria database"}, "values": {"plasma_frequency_eV": 2.35, "rms_fermi_velocity_1e5_m_per_s": 2.66, "resistivity_times_mean_free_path_1e-16_ohm_m2": 26.2, "lowest_plasma_frequency_eV": 1.71, "highest_plasma_frequency_eV": 2.61, "resistivity_times_mean_free_path_along_best_axis_1e-16_ohm_m2": 21.8, "resistivity_times_mean_free_path_along_worst_axis_1e-16_ohm_m2": 44.3}, "ground_state": {"method": "r²SCAN", "program": "dft", "energy_above_hull_meV_per_atom": 10, "magnetic_order": "antiferromagnetic"}, "notes_on_the_results": {"notes": ["The plasma frequency is 2.61 eV in the ab plane and 1.71 along c, with a root mean square of 2.35. On their own k-mesh, these sums have 0.49 states per eV and atom at the Fermi level.", "The resistivity times λ is 21.8 × 10⁻¹⁶ Ω m² in the ab plane and 44.3 along c, with a harmonic mean of 26.2."]}, "run_times": {"this_property": ["r²SCAN single point with band energies, 5 runs (16 atoms, 432 k-points, spin-polarised): from 34 s (bands at 48 k-points) to 1.8 min (bands at 320 k-points) on 16 vCPUs (AMD EPYC), summing to 5.5 min.", "BoltzTraP2, band interpolation and Boltzmann transport, 3 runs (16 atoms, 16 bands): from 4 s (48 irreducible k-points) to 6 s (198 irreducible k-points) on 4 vCPUs (AMD EPYC), summing to 15 s.", "Together these used 88 vCPU-minutes."]}}